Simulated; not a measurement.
{"formula": "TiFeRuSi", "space_group": "F-43m", "property": "point defect", "of": {"defect": "As on Si's site"}, "method": {"name": "HSE06 supercell at one k-point, with the atoms held where r²SCAN left them after a search in PBEsol, and corrected for its size", "program": "VASP 6.6.1, with our DFT code for the band gap and the permittivities, and pydefect 0.10.1 for the correction"}, "notes": ["Charges from +1 to −1 were calculated, in a supercell of 64 atoms whose images lie 10.1 Å apart. There, at one mean-value k-point, away from Γ, VASP relaxed eight defect structures with PBEsol, and then, with r²SCAN, the best at each charge that the defect held. A relaxation stops, often at its first step in the second functional, once it is predicted to gain under 4 meV more in the first or 8 meV in the second, and that gain is counted. One that runs out of steps may have up to 50 meV left. The size correction (after Kumagai and Oba) uses a static permittivity of 52.", "Only the nearest neighbours are listed, so longer bonds may be left out.", "HSE06 may make the gap of a non-magnetic compound of Fe far too wide, as it does pyrite's by over 1 eV, so levels may lie nearer one edge or both than is given.", "The remaining notes are on the crystal's structure and ground state.", "r²SCAN puts the magnetic metals Cr, Fe and Co too low in energy beside many of their compounds, so one that has been made can seem unstable, most of all where that element is among its competing phases.", "In an intermetallic compound, boride, carbide or silicide of a transition metal, the gap in r²SCAN can be too wide as well as too narrow."], "caution": "Some of these results are doubtful; see the notes after them.", "values": {"host_band_gap_eV": 1.37, "stable_charges": [1, 0], "transition_levels": [{"charges": "+1/0", "above_valence_band_eV": 0.84, "below_conduction_band_eV": 0.54}]}, "structure": {"cell": {"a": 5.821}, "sites": [["Ti", "4a", 0, 0, 0], ["Fe", "4c", 0.25, 0.25, 0.25], ["Ru", "4d", 0.75, 0.75, 0.75], ["Si", "4b", 0.5, 0.5, 0.5]], "relaxed_in": "r²SCAN", "starting_structure": "a calculated one from the Open Quantum Materials Database"}, "ground_state": {"method": "r²SCAN", "program": "our DFT code", "energy_above_hull_meV_per_atom": 39, "magnetic_order": "none"}, "notes_on_the_results": {"notes": ["VASP then ran HSE06 on two of the defect's structures and on the perfect cell, with the atoms held. Those are the states that were stable in r²SCAN or might become so, and the hybrid hasn't tested any other charge. The valence-band top is the perfect cell's highest level, moved by r²SCAN's step from its k-point to the true top, and the gap of 1.4 eV is HSE06's by our DFT code.", "As the Fermi level rises through the gap, the defect's charge goes from +1 to 0. (+1/0) lies 0.84 eV above the valence-band top and 0.54 eV below the conduction-band bottom. No negative state was found to be stable in the gap.", "Counting from the valence-band top, the study from r²SCAN's energies, in the same gap, has (+1/0) shallow, under 0.01 eV from the conduction-band bottom by a hydrogen-like model.", "At a charge of +1, it has 4 Fe at 2.53 Å, 4 Ru at 2.54 Å and 6 Ti at 2.93 Å, where Si had 4 Fe at 2.52 Å, 4 Ru at 2.52 Å and 6 Ti at 2.91 Å. At a charge of 0, with one unpaired electron and 57% of the atoms' spin on two Fe, it has 4 Fe at 2.53 Å, 4 Ru at 2.54 Å and 6 Ti at 2.93 Å, where Si had 4 Fe at 2.52 Å, 4 Ru at 2.52 Å and 6 Ti at 2.91 Å.", "At a charge of −1 the extra electrons spread widely from each of the search's usual starting structures that settled in PBEsol, whose conduction band lies too low. So three distorted starting structures were relaxed again at a k-point where that band lies 0.20 eV higher. None gave a settled structure with those electrons localised in the gap. A DX centre isn't ruled out."], "on_the_method": {"known_error": "Twenty donors' levels were 0.13 eV from measured ones on average, but the eight deeper than 0.1 eV were 0.3 off and the worst 1.2."}}, "run_times": {"this_property": ["Our DFT code, r²SCAN single point (4 atoms, 6×6×6 k-mesh): 5 s on 4 vCPUs (AMD EPYC).", "Our DFT code, HSE06 single point with band energies (4 atoms, 7×7×7 k-mesh, bands at 2 k-points): 20 s on 16 vCPUs (AMD EPYC).", "Our DFT code, r²SCAN single point with band energies (4 atoms, 7×7×7 k-mesh, bands at 4 k-points): 5 s on 4 vCPUs (AMD EPYC).", "Our DFT code, r²SCAN DFPT Γ-point phonons, permittivity and Born charges with their ground state (4 atoms, 9×9×9 k-mesh, further k-points of its own for the field's response): 31 s on 4 vCPUs (AMD EPYC).", "pydefect, finite-size charge corrections, 8 runs: 2 to 3 s each on 4 vCPUs, summing to 18 s.", "Its runs, timed or not, include those on the perfect crystal, and the semilocal search for the defect's structures."]}}